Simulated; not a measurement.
{"formula": "Ag2Mo2O7", "space_group": "P-1", "property": "point defect", "of": {"defect": "interstitial H"}, "method": {"name": "r²SCAN supercell at one k-point, searched from several starting structures in PBEsol, corrected for its size, and set against HSE06's band edges", "program": "VASP 6.6.1, with our DFT code for the band edges and the permittivity, and pydefect 0.10.1 for the correction"}, "notes": ["Charges from +1 to −1 were calculated, in a supercell of 88 atoms whose images lie 10.0 Å apart. There, at one mean-value k-point, away from Γ, VASP relaxed twelve defect structures with PBEsol, and then, with r²SCAN, the best at each charge that the defect held. A relaxation stops, often at its first step in the second functional, once it is predicted to gain under 4 meV more in the first or 8 meV in the second, and that gain is counted. One that runs out of steps may have up to 50 meV left. The size correction (after Kumagai and Oba) uses a static permittivity of 10 to 24 by axis.", "Only its likeliest places were calculated, so a lower one may have been missed. Only the nearest neighbours are listed, so longer bonds may be left out. In such a compound of Mo, HSE06's gap may be too wide as well as too narrow, and the levels' depths err with it. The edges' error also passes into the formation energies of charged states, and of those with a shallow or localised carrier.", "The remaining notes are on the crystal's structure and ground state.", "r²SCAN puts Cu's and Ag's filled d levels too high, so such a compound's gap is typically 0.8 to 1.5 eV too narrow, and can close."], "caution": "Some of these results are doubtful; see the notes after them.", "structure": {"cell": {"a": 6.07, "b": 7.523, "c": 7.672, "alpha": 111.51, "beta": 92.5, "gamma": 113.14}, "sites": [["Ag", "2i", 0.2061, 0.2135, 0.2255], ["Ag", "2i", 0.2266, 0.7286, 0.5428], ["Mo", "2i", 0.2408, 0.7295, 0.0433], ["Mo", "2i", 0.3293, 0.3247, 0.7472], ["O", "2i", 0.075, 0.3789, 0.8928], ["O", "2i", 0.1388, 0.7502, 0.8383], ["O", "2i", 0.1669, 0.0537, 0.6667], ["O", "2i", 0.2501, 0.3902, 0.5647], ["O", "2i", 0.3571, 0.6409, 0.2682], ["O", "2i", 0.374, 0.9904, 0.2174], ["O", "2i", 0.4955, 0.3347, 0.0329]], "relaxed_in": "r²SCAN", "starting_structure": "a measured one from the Crystallography Open Database"}, "values": {"host_band_gap_eV": 3.08, "stable_charges": [1, 0], "further_charges_may_be_stable": true, "transition_levels": [{"charges": "+1/0", "above_valence_band_eV": 2.27, "below_conduction_band_eV": 0.82, "kind": "electron localised at the defect"}], "formation_energy_with_fermi_level_at_valence_band_top_eV": {"+1": -1.1, "0": 1.16, "-1": 4.76}, "formation_energy_with_fermi_level_in_mid_gap_eV": 0.44, "growth_for_these_energies": {"chemical_potentials_from_elements_at_0_K_eV": {"H": -1.15}, "in_equilibrium_with": ["elemental Ag", "solid Ag₄Mo₅O₁₇ (structure by analogy)", "solid H₂O from the Materials Project"]}, "unpaired_electrons": {"+1": 0, "0": 1}, "capture_of_a_carrier": {"charge_before": 0, "captures": "hole", "zero_phonon_line_eV": 2.27, "relaxation_energy_eV": 0.66, "mean_phonon_energy_meV": 76, "huang_rhys_factor": null, "classical_barrier_to_nonradiative_capture_eV": 0.98, "emission_peak_if_radiative_eV": 1.61, "emission_width_at_300_K_eV": 0.55}}, "ground_state": {"method": "r²SCAN", "program": "our DFT code", "energy_above_hull_meV_per_atom": 0, "magnetic_order": "none"}, "notes_on_the_results": {"notes": ["Aligned by the mean electrostatic potential, HSE06's valence-band top lies 0.75 eV below r²SCAN's, and its conduction-band bottom 0.34 eV above r²SCAN's, whose gap is 2.00 eV with the supercell's settings. Unless it is said below, a deep level stays put while those edges move, so its depth changes by that edge's shift.", "At the level (+1/0) the electron is localised on a single Mo (one with 6 O neighbours). Its energy is taken from the orbital that it fills, in the distorted cell with that orbital empty, since r²SCAN would spread it out, and moves with the conduction-band bottom from r²SCAN to HSE06. It isn't known whether the defect can turn negative, since no starting structure put a second electron into the first one's distortion.", "At a charge of +1, it has 1 O at 1.04 Å. At a charge of 0 the defect has the localised electron. 65% of its orbital is on one Mo, with 11% on one O nearby. The Mo's 6 bonds to O, of 1.72 to 2.37 Å, change by between −0.02 and +0.11 Å.", "At a charge of −1 it or the atoms near it can rearrange, but the best such structure that was found misses being stable by 0.51 eV where it comes nearest: it has 2 Ag at 1.71 to 1.77 Å.", "By these energies the crystal can't form from O₂ at 1000 K and 1 bar (−1.10 eV for O), so the growth that needs the least of that gas is taken, whether or not it is the best. From H₂ gas at 1000 K and 1 bar, whatever else that would form, H⁺ costs −1.55 eV with the Fermi level at the valence-band top.", "At a charge of 0 the defect can capture a hole from the valence-band top, which frees 2.27 eV. The atoms then move, by 4.1 amu^½ Å in mass-weighted distance, and give 0.66 eV to phonons, so the emission peaks at 1.61 eV. Of that relaxation, 0.21 eV is the correction for the cell's size, mostly for the ions' polarisation beyond it. The motion and its forces are only those within the cell. By the forces that set off that motion, the phonons' mean energy is 76 meV, and so the Huang–Rhys factor is 8.7. That makes the band 0.53 eV wide at half its height in the cold, and 0.55 eV at 300 K. The two states' parabolas cross 0.98 eV up, which is the classical barrier to capture without light. Any error in HSE06's gap passes into these energies. Stiff modes rule the phonons' mean energy, and far softer ones the atoms' motion, so that Huang–Rhys factor can't be trusted. The hole is taken from its band's edge, though by this method it first traps itself in this crystal, by 0.35 eV, which would lower the zero-phonon line by as much. In our tests in GaN, this method's emission peaks were 0.15 to 0.9 eV too low.", "By this method an electron also traps itself in the perfect crystal, by 0.28 eV, so no more than the rest of its depth binds it to the defect.", "Steam and hydrogen's other gaseous compounds are counted only as solids at 0 K, so in a crystal that hydrogen reduces easily the true formation energy is higher. With the Fermi level less than 1.10 eV above the valence-band top its energy is below zero, so it would form until it had pushed the Fermi level back.", "Another form of this crystal is 2 meV per atom lower, so this one may be unstable to a distortion that this supercell can't hold."], "on_the_method": {"known_error": "This sort of defect wasn't checked systematically, but donors' levels deeper than 0.1 eV were 0.4 eV from measured ones on average, and anion vacancies' 0.6 eV; formation energies were 0.5 eV off for Schottky and Frenkel pairs, nearly all in halides, and a like calculation of neutral oxygen vacancies was 0.8 eV off."}}, "run_times": {"this_property": ["Our DFT code, r²SCAN single point (22 atoms, 36 k-points): 15 s on 4 vCPUs (AMD EPYC).", "Our DFT code, HSE06 single point with band energies (22 atoms, 36 k-points, bands at 2 k-points): 2.8 min on 16 vCPUs (AMD EPYC).", "Our DFT code, r²SCAN single point with band energies (22 atoms, 64 k-points, bands at 4 k-points): 10 s on 16 vCPUs (AMD EPYC).", "Our DFT code, r²SCAN DFPT Γ-point phonons, permittivity and Born charges with their ground state (22 atoms, 64 k-points, further k-points of its own for the field's response): 92 s on 16 vCPUs (AMD EPYC).", "pydefect, finite-size charge corrections, 16 runs: 2 to 6 s each on 4 vCPUs, summing to 59 s.", "Its runs, timed or not, include those on the perfect crystal, and any on an element, but not those behind its hull of competing phases."]}}